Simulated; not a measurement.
{"formula": "CaHfGe2O7", "space_group": "C2", "property": "Seebeck coefficient against doping and temperature", "of": {"carriers": "holes"}, "method": {"name": "Boltzmann equation at a constant relaxation time, on r²SCAN's bands with spin–orbit coupling", "program": "The DFT code and BoltzTraP2 26.3.1", "known_error": "In our only tests with gaps over 1 eV in r²SCAN, on three oxides and TiCoSb, whose gaps reach 2.2 eV, it fell short of all 14 measured coefficients, typically by a third."}, "notes": ["BoltzTraP2 interpolated the bands from 192 k-points that symmetry leaves distinct, and misses further points near the edges by about 1 meV.", "Each mass is that of one parabolic band with as many holes and the same conductivity or Seebeck coefficient.", "The values without an axis are for grains of all orientations side by side. In so low a symmetry the axes are the conductivity's principal ones, which are found anew at each doping and temperature.", "While one sign of carrier conducts, the coefficient depends on how the relaxation time changes with energy, and not on its length. The second set of values has scattering in proportion to the density of states, which in doped crystals missed measurements by more, nearly always falling short, and sometimes had the wrong sign.", "Doping only moves the Fermi level in the static crystal's bands, which is crude at 10²¹ per cm³. Phonon drag and polarons are left out, and whether the crystal can be so doped or so heated isn't calculated.", "The remaining notes are on the crystal's structure and ground state.", "The gap in r²SCAN is typically 20 to 30% too narrow, by our tests."], "caution": "Some of these results are doubtful; see the notes after them.", "values": {"net_doping_per_cm3": [1e+18, 1e+19, 1e+20, 1e+21], "seebeck_coefficient_microvolt_per_K": {"300 K": [675, 477, 285, 128], "600 K": [775, 577, 379, 189], "900 K": [821, 623, 425, 229]}, "seebeck_coefficient_with_scattering_by_density_of_states_microvolt_per_K": {"300 K": [592, 394, 201, 41], "600 K": [699, 500, 303, 117], "900 K": [758, 560, 362, 169]}, "seebeck_coefficient_by_axis_microvolt_per_K": {"best conducting": {"300 K": [662, 464, 272, 115], "600 K": [761, 563, 366, 176], "900 K": [805, 606, 408, 212]}, "second": {"300 K": [695, 497, 304, 139], "600 K": [800, 602, 404, 216], "900 K": [856, 658, 460, 266]}, "third": {"300 K": [728, 530, 337, 166], "600 K": [801, 603, 404, 207], "900 K": [836, 638, 440, 241]}}, "conductivity_over_relaxation_time_1e18_per_ohm_m_s": {"300 K": [0.0091, 0.091, 0.88, 6.8], "600 K": [0.0053, 0.053, 0.52, 4.5], "900 K": [0.0035, 0.035, 0.35, 3.2]}, "conductivity_over_relaxation_time_by_axis_1e18_per_ohm_m_s": {"best conducting": {"300 K": [0.02, 0.2, 1.9, 14], "600 K": [0.01, 0.1, 1.0, 8.6], "900 K": [0.0064, 0.064, 0.63, 5.7]}, "second": {"300 K": [0.0043, 0.043, 0.42, 3.4], "600 K": [0.0029, 0.029, 0.29, 2.6], "900 K": [0.0022, 0.022, 0.22, 2.1]}, "third": {"300 K": [0.0032, 0.032, 0.32, 3.3], "600 K": [0.0026, 0.026, 0.26, 2.4], "900 K": [0.0019, 0.019, 0.19, 1.8]}}, "fermi_level_below_the_valence_band_top_eV": {"300 K": [-0.14, -0.08, -0.02, 0.06], "600 K": [-0.35, -0.24, -0.12, 0.01], "900 K": [-0.6, -0.42, -0.24, -0.05]}, "conductivity_mass_in_electron_masses": {"300 K": [3.1, 3.1, 3.2, 4.2], "600 K": [5.3, 5.3, 5.4, 6.2], "900 K": [8.0, 8.0, 8.1, 8.9]}, "seebeck_mass_in_electron_masses": {"300 K": [4.1, 4.1, 4.2, 4.9], "600 K": [4.4, 4.4, 4.4, 4.4], "900 K": [4.2, 4.2, 4.2, 4.1]}, "highest_power_factor_over_relaxation_time_1e10_W_per_m_K2_s": {"300 K": 11, "600 K": 16, "900 K": 17}, "doping_at_that_power_factor_per_cm3": {"300 K": 8e+20, "600 K": 1e+21, "900 K": 1e+21}, "seebeck_coefficient_at_that_power_factor_microvolt_per_K": {"300 K": 140, "600 K": 189, "900 K": 229}, "gap_of_these_bands_eV": 4.74}, "structure": {"cell": {"a": 6.995, "b": 8.765, "c": 4.871, "beta": 101.55}, "sites": [["Ca", "2a", 0, 0, 0], ["Hf", "2a", 0, 0.6055, 0], ["Ge", "4c", 0.2196, 0.2814, 0.42], ["O", "2b", 0, 0.2098, 0.5], ["O", "4c", 0.1109, 0.7907, 0.2673], ["O", "4c", 0.1874, 0.4514, 0.2303], ["O", "4c", 0.2299, 0.6336, 0.7959]], "relaxed_in": "r²SCAN", "starting_structure": "a calculated one from the Open Quantum Materials Database"}, "ground_state": {"method": "r²SCAN", "program": "dft", "energy_above_hull_meV_per_atom": 0, "magnetic_order": "none"}, "notes_on_the_results": {"notes": ["The bands have a gap of 4.74 eV, against a gap of 4.74 eV without spin–orbit coupling.", "Within 0.3 eV of their top, the valence bands have maxima at Γ (one valley), at a point near k = (0.75, 0, −0.37) (2 valleys, 0.25 eV lower) and at the zone-boundary point k = (0, 0, 0.5) (one valley, 0.26 eV lower). Here k is in the reciprocal axes of the conventional cell. Valleys with a barrier of under 15 meV between them count as one.", "The highest power factor is sought among the dopings of 10¹⁷ to 10²¹ per cm³ that give the coefficient the carriers' own sign, and leave the Fermi level within 0.5 eV of the gap. At 600 and 900 K it is still rising at one of those limits."]}, "run_times": {"this_property": ["r²SCAN+SOC single point with band energies, 3 runs (11 atoms, 75 k-points): from 17 s (bands at 46 k-points) to 24 s (bands at 89 k-points) on 16 vCPUs (AMD EPYC), summing to 62 s.", "BoltzTraP2, band interpolation and Boltzmann transport (11 atoms, 18 bands, 192 irreducible k-points): 11 s on 4 vCPUs (AMD EPYC).", "BoltzTraP2, band interpolation and search for valleys (11 atoms, 18 bands, 192 irreducible k-points): 4 s on 4 vCPUs (AMD EPYC).", "Together these used 18 vCPU-minutes."]}}